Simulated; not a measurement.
{"formula": "CaAgSn2", "space_group": "Cmcm", "property": "Mössbauer parameters", "of": {"nucleus": "119Sn"}, "method": {"name": "r²SCAN", "program": "dft", "known_error": "In our tests its isomer shifts missed 27 measured ones by 0.12 mm/s on average, and its splittings were typically a quarter off, and too large for tin(II)."}, "notes": ["The parameters are for atoms at rest. Velocities are for the γ ray of 23.87 keV. The splitting has the sign of eQVzz, for the excited level's tabulated quadrupole moment Q of −132 mb (Stone, IAEA, INDC(NDS)-0833, 2021).", "The isomer shift is against CaSnO₃ or SnO₂, from the density at the nucleus by a straight line that is fitted to the measured shifts of 27 sites. How well it ranks similar crystals hasn't been tested.", "Spin–orbit coupling is left out, which can move the gradients at and beside Sn. In our tests it moved some heavy elements' by next to nothing, and Bi's in Bi₂Se₃ by over half.", "Where the asymmetry is near 1, the signs and Vzz's axis say little.", "The remaining notes are on the crystal's structure and ground state.", "r²SCAN puts grey tin, the reference for Sn, about 0.1 eV per atom too far below white tin, the metal (against the real difference in Mehl et al., arXiv:2010.07168). So a metal's formation energy can be about 0.1 eV too high for each Sn atom, as our fit to measured intermetallics also finds, with a wide scatter. That changes its energy above the hull only where elemental Sn is a competing phase."], "structure": {"cell": {"a": 4.649, "b": 11.763, "c": 7.335}, "sites": [["Ca", "4c", 0, 0.0784, 0.25], ["Ag", "4c", 0, 0.8022, 0.25], ["Sn", "8f", 0, 0.3741, 0.0445]], "relaxed_in": "r²SCAN", "starting_structure": "a calculated one from the Alexandria database"}, "values": {"sites": {"Sn": {"isomer_shift_mm_per_s": 2.27, "quadrupole_splitting_mm_per_s": 1.03, "Vzz_1e21_V_per_m2": -10.9, "asymmetry": 0.95, "Vzz_axis": "along a"}}}, "ground_state": {"method": "r²SCAN", "program": "dft", "energy_above_hull_meV_per_atom": 64, "magnetic_order": "none"}, "notes_on_the_results": {"notes": ["By Löwdin's projections, Sn's valence shell holds 1.54 s and 2.95 p electrons, of which the p orbital along the axis of Vzz holds 1.13 electrons, and the two across it 0.91 each on average. These counts move charge from anions to cations, so they compare only between sites with like neighbours, and to about 0.03 electron. In our tests such counts followed large changes of a gradient, but not always those of about 10%. In a few test crystals an s electron was worth about +3.6 mm/s of shift, and a p electron −0.4."]}, "run_times": {"this_property": ["r²SCAN single point with electric field gradients, 2 runs (8 atoms): 12 s (960 k-points) and 25 s (2,160 k-points) on 16 vCPUs (AMD EPYC).", "r²SCAN single point (8 atoms, 540 k-points): 34 s on 4 vCPUs (AMD EPYC).", "Together these used 12 vCPU-minutes."]}}